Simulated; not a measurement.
{"formula": "Na6PbI8", "space_group": "Fm-3m", "property": "spin–orbit splittings at the band edges", "method": {"name": "r²SCAN with spin–orbit coupling", "program": "dft", "known_error": "In our tests on 11 semiconductors with no atom heavier than tellurium, r²SCAN's split-off energies were typically 5% under the measured ones (in Carrier and Wei, arXiv:cond-mat/0403409), while its gaps are usually too narrow, and its spin splittings have had only one test against measurement (Sakano et al., arXiv:1205.3005)."}, "notes": ["The bands, and so the gap, were made self-consistent with spin–orbit coupling, with no atom moved.", "The crystal has an inversion, which with time reversal keeps every level twofold, so no band's spins are split.", "Coordinates of k are in the reciprocal axes of the conventional cell.", "The remaining notes are on the crystal's structure and ground state.", "Without spin–orbit coupling, the gap in r²SCAN+rVV10 of a halide of Tl or Pb is typically about 10% too narrow.", "With spin–orbit coupling a gap in r²SCAN+rVV10 is usually too narrow, so it needn't be nearer the real one than the gap without."], "values": {"r²SCAN_gap_without_the_coupling_eV": 3.58, "r²SCAN_gap_with_the_coupling_eV": 2.87, "valence_top_at": "near k = (1, 0.25, 0)", "conduction_bottom_at": "Γ", "valence_spin_splitting_meV": 0, "valence_spin_splitting_coefficient_α_eV_Å": 0, "conduction_spin_splitting_meV": 0, "conduction_spin_splitting_coefficient_α_eV_Å": 0}, "structure": {"cell": {"a": 12.799}, "sites": [["Na", "24d", 0, 0.25, 0.25], ["Pb", "4a", 0, 0, 0], ["I", "8c", 0.25, 0.25, 0.25], ["I", "24e", 0.2524, 0, 0]], "relaxed_in": "r²SCAN+rVV10", "starting_structure": "a calculated one from the Alexandria database"}, "ground_state": {"method": "r²SCAN+rVV10", "program": "dft", "energy_above_hull_meV_per_atom": 1, "magnetic_order": "none"}, "notes_on_the_results": {"notes": ["Without the coupling, the conduction edge at L has three levels within 877 meV. With it, the second pair of levels there lies 1.25 eV higher than the first, and the third 1.72 eV higher. The closest fit to one threefold level has a split-off energy of 1.26 eV. That doesn't count as a value, since levels so far apart may be unrelated, and fit by chance.", "Without the coupling, the valence edge isn't a threefold level that lies clear of the other bands, so it gets no split-off energy."]}, "run_times": {"this_property": ["r²SCAN single point, 2 runs (15 atoms): 7 s (16 k-points) and 21 s (4×4×4 k-mesh) on 4 vCPUs.", "r²SCAN single point with band energies, 3 runs (15 atoms, 16 k-points): from 32 s to 36 s (both of those: bands at 22 k-points) on 4 vCPUs (Intel Xeon), summing to 1.7 min.", "r²SCAN+SOC single point with band energies (15 atoms, 16 k-points, with a search for the band edges over many further k-points): 14 s on 16 vCPUs (Intel Xeon).", "Together these used 12 vCPU-minutes."]}}